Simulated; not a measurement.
{"material": "amorphous Zr₅₀Al₂₈Hf₁₆Nb₆ oxide", "nominal_atomic_percent": {"Al": 9.69, "Hf": 5.54, "Nb": 2.08, "O": 65.4, "Zr": 17.3}, "how_its_cells_were_made": "The learned potential PET-MAD-S 1.6 cooled 6 melts of about 101 atoms (starting temperature 3400 to 3900 K) at 75 to 86 K/ps, with its pressure corrected to DFT's, to 45% of their starting temperature, and then to 300 K in a few ps. VASP, in r²SCAN+rVV10 without spin, then relaxed each glass's atoms and volume at 0 K. Springs kept the hot anions from pairing. So fast a quench leaves more disorder than a real glass has, and the composition may really crystallise or unmix.", "cell": "Number 4 of 6. One cell's values scatter about the glass's.", "atoms_in_the_cell": {"Al": 10, "Hf": 5, "Nb": 2, "O": 66, "Zr": 18}, "structure": {"method": "A learned potential's quench, last relaxed in r²SCAN+rVV10 by our DFT code.", "cubic_cell_side_angstrom": 10.62, "positions_angstrom": {"Al": [[10.43, 5.01, 8.1], [1.88, 10.6, 5.83], [5.41, 8.93, 9.41], [4.19, 0.36, 8.04], [1.19, 7.92, 7.63], [10.39, 1.69, 4.15], [9.84, 10.4, 6.52], [3.77, 6.14, 8.46], [5.81, 7.14, 3.32], [9.71, 6.43, 5.75]], "Hf": [[3.28, 1.51, 0.61], [7.33, 0.79, 3.93], [8.3, 9.64, 8.99], [7.68, 8.47, 5.31], [7.97, 3.48, 5.77]], "Nb": [[4.35, 5.97, 0.66], [7.95, 4.16, 0.59]], "O": [[9.79, 0.37, 8.27], [1.31, 8.76, 3.67], [7.16, 3.32, 9.51], [0.33, 0.92, 5.62], [0.69, 5.33, 1.43], [5.22, 5.41, 9.41], [6.12, 10.0, 4.84], [0.83, 3.59, 8.46], [9.12, 8.29, 10.26], [5.19, 6.61, 7.35], [0.25, 6.43, 7.09], [4.67, 2.04, 7.83], [5.97, 7.31, 5.16], [8.45, 9.34, 7.02], [8.39, 5.1, 2.14], [4.13, 10.34, 9.73], [6.62, 9.37, 0.2], [7.11, 0.65, 9.09], [5.75, 7.01, 1.46], [9.56, 3.42, 10.57], [3.23, 9.53, 5.37], [3.47, 6.54, 5.09], [2.87, 7.44, 7.53], [4.33, 8.25, 3.29], [2.71, 0.99, 4.33], [5.54, 4.42, 0.95], [7.73, 5.92, 10.33], [0.02, 5.73, 9.65], [2.2, 7.58, 1.27], [0.88, 6.05, 4.14], [8.89, 4.29, 7.73], [5.87, 5.34, 3.68], [5.06, 9.5, 7.64], [8.9, 10.19, 4.74], [1.81, 3.26, 5.81], [0.48, 3.2, 3.48], [7.28, 2.69, 1.69], [5.66, 0.84, 2.66], [3.69, 2.65, 2.26], [3.07, 3.01, 9.77], [4.15, 3.71, 4.57], [6.87, 8.02, 8.79], [0.07, 0.59, 2.85], [2.78, 5.59, 10.0], [8.1, 10.56, 2.25], [9.48, 7.76, 4.67], [3.47, 5.51, 2.22], [0.73, 9.3, 6.62], [5.22, 1.85, 0.12], [2.62, 0.73, 7.28], [1.76, 0.42, 10.26], [1.36, 2.45, 1.03], [3.69, 4.55, 7.49], [1.19, 8.29, 9.37], [8.15, 6.79, 6.64], [8.25, 1.85, 6.81], [4.2, 7.74, 10.01], [7.34, 8.03, 3.11], [0.4, 9.4, 1.11], [6.47, 2.66, 4.52], [9.25, 4.89, 5.01], [8.94, 0.85, 10.58], [8.79, 2.26, 4.26], [3.28, 10.36, 1.71], [6.47, 4.47, 6.78], [9.62, 7.41, 2.0]], "Zr": [[10.22, 5.0, 3.12], [5.15, 3.32, 9.29], [0.13, 0.75, 0.84], [4.37, 8.18, 6.2], [0.26, 7.26, 0.37], [6.95, 0.77, 0.74], [4.2, 10.26, 3.54], [2.42, 7.11, 3.38], [2.57, 9.17, 0.04], [1.28, 4.15, 10.49], [2.46, 2.91, 3.94], [2.54, 2.85, 7.51], [4.94, 5.23, 5.62], [8.72, 2.12, 8.72], [7.7, 7.67, 1.06], [10.11, 9.15, 3.15], [5.49, 3.45, 2.86], [7.07, 6.06, 8.2]]}}, "density": {"method": "The volume that VASP's r²SCAN+rVV10 gave after the learned potential's quench.", "known_error": "It was 4% from the measured density (root mean square) in 45 oxide glasses and dense films.", "g_per_cm3": 5.61}, "thermal_conductivity": {"method": "Calculated by the harmonic theory of Allen and Feldman, in r²SCAN+rVV10 without spin, by our plane-wave PAW DFT code. That relaxed the cell's atoms again at its volume, to 0.003 eV/Å, and found its force constants by perturbation theory, at 500 eV and Γ. They were interpolated to 4×4×4 wavevectors, with the long-ranged forces of the Born charges. A mode's diffusivity sums its couplings to the others by the heat flux, and we gave that sum's delta function a Gaussian's standard deviation of 1.2 meV, which is four spacings of the lower half of the modes. The modes have Bose–Einstein statistics, and the structure is frozen at every temperature. Anharmonicity, the long free paths of sound waves, any electrons' heat and a film's interfaces are left out.", "known_error": "It usually reads low, and it failed its check on films. For about 55 bulk oxide glasses at room temperature, it gave a median 0.8 of the measured value, and 0.65 to 1.1 for eight in ten. About a quarter of those were measured as diffusivities, which we multiplied by our own heat capacities. For 19 oxide and nitride films the median was 0.8 too, but that range was 0.5 to 1.6, and it predicted the changes between one laboratory's films no better than assuming none. In–Zn and In–Ga–Zn oxides read 0.45 to 0.75, and no oxide of Hf or Zr could be checked. Other temperatures are nearly unchecked, and the cold values can be much lower still, as Si₃N₄'s was at 100 K.", "cautions": ["Some of these results are doubtful; see the notes after them."], "at_300_k_w_per_m_k": 1.05, "along_x_y_and_z_at_300_k_w_per_m_k": [1.03, 1.1, 1.03], "by_temperature_w_per_m_k": {"100 K": 0.486, "150 K": 0.699, "200 K": 0.858, "250 K": 0.973, "300 K": 1.05, "400 K": 1.16, "500 K": 1.21, "600 K": 1.25}, "notes_on_the_results": {"cautions": ["In this cell, some interpolated modes away from Γ are imaginary, and are left out."]}}, "dielectric_response": {"method": "Perturbation theory in r²SCAN+rVV10 by our DFT code, on a shifted 2×2×2 mesh, with the ions' part from the harmonic modes at Γ. One soft mode can dominate that part in a cell.", "known_error": "These weren't themselves checked against measurements. In 356 oxide cells both constants were a median 2% above those of a method in VASP, whose static constant erred by about 25% against measured oxides. That one was 1.6 to 1.8 times too high for five of nine films with much La or Zr, and only 0.4 to 0.6 of the four highest measured constants, those of Nb₂O₅, SrTa₂O₆, LaLuO₃ and a bismuth borate.", "electronic_dielectric_constant": 4.29, "static_dielectric_constant": 22.7, "mean_born_charges_e": {"Al": 3.06, "Hf": 4.86, "Nb": 5.72, "O": -2.4, "Zr": 5.09}}, "run_times": ["r²SCAN+rVV10 relaxation, perturbation theory with a field and Allen–Feldman sums in our DFT code (101 atoms): 643 s on 16 vCPUs (AMD EPYC)."]}